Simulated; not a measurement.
{"material": "amorphous Zn₃₇Sn₃₄Ga₂₉ oxide", "family": "amorphous oxide semiconductors", "design": {"base": "Zn", "second": "Ga", "second_percent": 29, "third": "Sn", "third_percent": 34, "fourth": null, "fourth_percent": 0}, "nominal_atomic_percent": {"Ga": 11.67, "O": 59.76, "Sn": 13.68, "Zn": 14.89}, "method": "One cell of this glass, which learned potentials quenched from the melt and DFT then relaxed. One cell's values scatter about the glass's. Springs kept the hot anions from pairing. So fast a quench leaves more disorder than a real glass has, and the composition may really crystallise or unmix. VASP then calculated the cells in r²SCAN+rVV10 at one k-point, without spin. A cell counts as relaxed if no force is over 0.15 eV/Å. A learned potential proposes how the ions follow a strain or a field, and directions in which it slides are pinned. That can leave one cell's modulus a fifth too high. The moduli are Voigt's averages, an upper bound. Neighbours are counted within 1.32 times the cation's usual distance to its three nearest anions, and their means are over the cations. The mean bond length averages each kind of bond's median. The formation energy is from the elements' crystals and molecules, whose runs had their own cutoff and k-meshes, with no correction. The electrons' responses are plain r²SCAN's. ε∞ is from our DFT code, by perturbation theory on a 3×3×3 mesh, with the cells as VASP had relaxed them. The ions' part of κ is VASP's, with Born charges from a finite field at one k-point. The spectrum is VASP's, of independent electrons on a 3×3×3 mesh, with the empty bands raised by HSE06's shift. Tauc's line is fitted where α is 30,000 to 200,000 per cm, and no gap is given where it ends well below the cells' lowest transitions. The index is at 633 nm, from our DFT code's ε∞, with that spectrum's dispersion.", "check_against_measurements": {"summary": "Against measurements on dense films and bulk glasses of oxides and oxynitrides, this method's mean error, and its root-mean-square error in a change, were: density 1% low and 5% (45 cases); Young's modulus 18% low and 21% (29 cases); index 1% high and 3% (34 cases); dielectric constant κ 3% low and 37% (76 cases); Tauc gap 13% low and 23% (31 cases, and 1 with no value). Over amorphous materials of all sorts, they were 1% high and 2% for 50 bond lengths, and 1% high and 13% for 53 coordination numbers. No formation energy or thermal conductivity was compared. Those cases had ε∞ from VASP's finite field at one k-point, so the index and κ with our DFT code's ε∞ haven't been compared with measurements.", "properties": {"density": {"bar": "met", "least_change_taken_as_resolved": "12%"}, "Young's modulus": {"bar": "missed, with an error in a change of 21% (23% among films), against a bar of 11% and 64% for predicting no change", "least_change_taken_as_resolved": "26%"}, "refractive index": {"bar": "missed, with an error in a change of 4.1% among films, against a bar of 3.5% and 19% for predicting no change", "least_change_taken_as_resolved": "7%"}, "dielectric constant κ": {"bar": "missed, with an error in a change of 37% (45% among films), against a bar of 15% and 90% for predicting no change", "least_change_taken_as_resolved": "57%"}, "mean bond length": {"bar": "missed, with an error in a change of 2.7% among films, against a bar of 2% and 22% for predicting no change", "least_change_taken_as_resolved": "4%"}, "mean coordination number": {"bar": "missed, with an error in a change of 13% (15% among films), against a bar of 10% and 69% for predicting no change", "least_change_taken_as_resolved": "17%"}}}, "atoms_in_the_cell": {"Ga": 12, "O": 62, "Sn": 14, "Zn": 16}, "density_g_per_cm3": 5.863, "youngs_modulus_gpa": 117.337, "mean_coordination": 4.714, "mean_bond_length_angstrom": 1.984, "formation_energy_ev_per_atom": -1.774, "static_dielectric_constant": 12.074, "refractive_index": 2.067, "bulk_modulus_gpa": 105.722, "shear_modulus_gpa": 44.614, "electronic_dielectric_constant": 4.066, "hse06_gap_between_levels_at_gamma_ev": 2.546, "failures": [], "structure_from_the_learned_potential": {"cubic_cell_side_angstrom": 10.884, "positions_angstrom": {"Ga": [[9.716, 3.927, 9.166], [1.573, 8.91, 0.087], [8.557, 1.779, 7.063], [7.675, 7.075, 8.087], [7.9, 6.051, 5.33], [9.934, 0.452, 1.723], [2.671, 9.295, 6.331], [5.514, 7.871, 6.539], [7.482, 5.375, 0.148], [4.374, 3.99, 5.842], [5.497, 5.11, 3.124], [9.789, 3.221, 1.342]], "O": [[3.362, 0.838, 2.897], [8.857, 4.301, 2.539], [8.364, 3.076, 8.268], [1.462, 7.43, 8.767], [6.0, 8.965, 5.227], [6.466, 6.299, 6.638], [5.331, 0.725, 5.429], [3.669, 7.762, 6.856], [0.766, 3.341, 6.807], [8.817, 9.698, 5.503], [2.979, 6.013, 1.555], [6.811, 4.847, 4.337], [9.804, 1.577, 0.266], [3.296, 8.893, 10.192], [5.087, 6.864, 3.592], [2.115, 9.008, 1.925], [3.26, 10.636, 7.4], [4.729, 6.615, 9.988], [7.37, 0.35, 7.326], [5.932, 5.2, 1.284], [0.336, 2.733, 9.333], [5.475, 3.724, 9.905], [4.186, 4.14, 4.0], [8.952, 1.77, 2.576], [5.896, 0.798, 0.7], [9.401, 9.605, 1.63], [10.166, 0.822, 7.412], [8.328, 1.615, 5.266], [0.811, 0.719, 2.079], [9.205, 7.863, 8.955], [5.366, 0.653, 8.951], [3.27, 4.886, 7.049], [1.057, 3.883, 4.18], [0.052, 6.376, 2.761], [8.945, 6.928, 6.687], [6.953, 9.029, 10.624], [2.335, 6.532, 4.027], [1.155, 0.605, 5.064], [7.367, 5.63, 9.193], [8.945, 4.184, 10.83], [3.324, 2.261, 8.663], [3.7, 3.209, 0.955], [10.733, 5.354, 8.671], [0.627, 6.448, 5.973], [2.916, 9.172, 4.487], [0.961, 10.365, 9.9], [8.963, 4.428, 5.425], [6.353, 2.401, 3.252], [3.432, 2.346, 5.735], [0.769, 3.646, 1.368], [7.273, 10.244, 3.306], [6.445, 8.555, 8.044], [5.665, 3.153, 6.898], [0.089, 9.346, 4.032], [8.918, 10.417, 9.693], [2.392, 4.93, 9.859], [0.138, 7.758, 0.2], [8.279, 6.886, 0.87], [8.137, 7.294, 3.85], [0.816, 9.061, 6.787], [3.189, 0.722, 0.109], [4.89, 8.857, 1.903]], "Sn": [[4.688, 1.976, 10.465], [10.584, 10.416, 5.864], [1.804, 10.482, 3.38], [3.45, 7.719, 2.841], [8.024, 3.226, 4.019], [7.064, 10.693, 5.295], [1.951, 3.722, 8.316], [4.167, 4.984, 0.106], [1.512, 5.033, 2.678], [4.525, 1.374, 7.153], [10.494, 0.82, 9.441], [6.973, 10.271, 9.052], [10.715, 7.236, 7.658], [9.049, 8.522, 10.849]], "Zn": [[4.582, 1.954, 3.945], [0.525, 7.477, 4.26], [4.355, 10.695, 1.507], [9.069, 6.205, 2.509], [5.191, 8.239, 0.042], [2.872, 10.651, 9.3], [2.588, 6.252, 5.932], [8.993, 9.059, 3.53], [7.076, 0.972, 2.17], [0.877, 6.162, 10.209], [2.115, 2.043, 1.327], [6.54, 4.132, 8.284], [10.814, 4.634, 5.624], [6.366, 8.366, 3.361], [1.588, 2.443, 5.294], [3.35, 7.325, 8.855]]}}, "structure_relaxed_by_dft": {"cubic_cell_side_angstrom": 10.872, "positions_angstrom": {"Ga": [[9.708, 3.933, 9.157], [1.575, 8.891, 0.072], [8.547, 1.779, 7.052], [7.657, 7.069, 8.078], [7.878, 6.032, 5.331], [9.917, 0.454, 1.728], [2.664, 9.291, 6.317], [5.498, 7.861, 6.527], [7.474, 5.368, 0.154], [4.381, 3.999, 5.819], [5.477, 5.097, 3.117], [9.786, 3.223, 1.351]], "O": [[3.36, 0.829, 2.88], [8.818, 4.301, 2.537], [8.349, 3.065, 8.275], [1.46, 7.443, 8.786], [5.997, 8.952, 5.214], [6.439, 6.278, 6.641], [5.331, 0.724, 5.42], [3.652, 7.757, 6.852], [0.771, 3.346, 6.797], [8.808, 9.666, 5.509], [2.989, 6.019, 1.549], [6.763, 4.813, 4.367], [9.788, 1.583, 0.266], [3.312, 8.89, 10.181], [5.08, 6.852, 3.614], [2.122, 8.993, 1.918], [3.26, 10.636, 7.383], [4.732, 6.605, 9.966], [7.364, 0.341, 7.32], [5.925, 5.196, 1.284], [0.345, 2.73, 9.325], [5.482, 3.727, 9.897], [4.127, 4.142, 3.968], [8.94, 1.773, 2.592], [5.904, 0.794, 0.672], [9.386, 9.593, 1.629], [10.168, 0.823, 7.399], [8.32, 1.601, 5.252], [0.811, 0.715, 2.069], [9.194, 7.867, 8.945], [5.361, 0.662, 8.935], [3.276, 4.886, 7.047], [1.024, 3.864, 4.166], [0.061, 6.347, 2.761], [8.937, 6.907, 6.681], [6.947, 9.02, 10.615], [2.331, 6.527, 4.029], [1.16, 0.598, 5.055], [7.379, 5.62, 9.185], [8.954, 4.199, 10.828], [3.333, 2.272, 8.651], [3.706, 3.212, 0.963], [10.744, 5.352, 8.659], [0.624, 6.445, 5.975], [2.931, 9.168, 4.472], [0.97, 10.357, 9.883], [8.94, 4.4, 5.431], [6.327, 2.402, 3.233], [3.431, 2.349, 5.727], [0.78, 3.645, 1.368], [7.276, 10.235, 3.3], [6.424, 8.555, 8.039], [5.677, 3.15, 6.876], [0.093, 9.333, 4.023], [8.907, 10.419, 9.683], [2.392, 4.926, 9.859], [0.128, 7.744, 0.22], [8.254, 6.893, 0.88], [8.122, 7.275, 3.851], [0.81, 9.053, 6.789], [3.19, 0.728, 0.106], [4.898, 8.838, 1.902]], "Sn": [[4.685, 1.985, 10.45], [10.57, 10.402, 5.856], [1.804, 10.468, 3.366], [3.453, 7.712, 2.845], [8.001, 3.212, 4.013], [7.059, 10.673, 5.29], [1.954, 3.726, 8.309], [4.165, 4.984, 0.102], [1.541, 5.019, 2.685], [4.531, 1.379, 7.139], [10.485, 0.824, 9.431], [6.963, 10.265, 9.05], [10.704, 7.234, 7.663], [9.034, 8.515, 10.841]], "Zn": [[4.559, 1.948, 3.934], [0.512, 7.462, 4.257], [4.356, 10.669, 1.491], [9.066, 6.201, 2.503], [5.188, 8.228, 0.035], [2.887, 10.645, 9.283], [2.58, 6.251, 5.936], [8.985, 9.04, 3.525], [7.058, 0.964, 2.16], [0.875, 6.15, 10.222], [2.112, 2.042, 1.315], [6.535, 4.133, 8.269], [10.792, 4.635, 5.617], [6.362, 8.351, 3.343], [1.585, 2.439, 5.285], [3.354, 7.324, 8.837]]}}, "run_times": ["r²SCAN response to a field in our DFT code, 4 runs (102 to 104 atoms): 27 to 35 s each on one H100."]}